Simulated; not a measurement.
{"formula": "AgPt2Se4", "space_group": "Fd-3m", "property": "electric field gradients and quadrupole couplings", "method": {"name": "r²SCAN", "program": "dft", "known_error": "In our tests on 74 crystals, 83 quadrupole couplings of various elements lay typically 10% from the measured ones, and within 25% four times in five, though small ones can be far off."}, "notes": ["The gradients are for atoms at rest. Vzz is the tensor's principal value of largest size.", "Spin–orbit coupling is left out, which can move the gradients at and beside Pt. In our tests it moved some heavy elements' by next to nothing, and Bi's in Bi₂Se₃ by over half."], "values": {"sites": {"Ag": {"Vzz_1e21_V_per_m2": 0.0}, "Pt": {"Vzz_1e21_V_per_m2": null}, "Se": {"Vzz_1e21_V_per_m2": -5.72, "asymmetry": 0.0, "Vzz_axis": "along ⟨111⟩ (towards a neighbouring Ag)"}}}, "structure": {"origin_choice": 2, "cell": {"a": 10.771}, "sites": [["Ag", "8a", 0.125, 0.125, 0.125], ["Pt", "16d", 0.5, 0.5, 0.5], ["Se", "32e", 0.2651, 0.2651, 0.2651]], "relaxed_in": "r²SCAN", "starting_structure": "a calculated one from the Alexandria database"}, "ground_state": {"method": "r²SCAN", "program": "dft", "energy_above_hull_meV_per_atom": 61, "magnetic_order": "none"}, "notes_on_the_results": {"notes": ["In 10²¹ V/m², Vzz comes out as −8.23 (asymmetry 0.00) at Pt. That isn't given as a value, since it's what is left of large parts that cancel, on which our codes have disagreed.", "Among the atoms of Se, Vzz lies along 4 different directions.", "By Löwdin's projections, Se's p orbital along the axis of Vzz holds 1.53 electrons, and the two across it 1.44 each on average. These counts move charge from anions to cations, so they compare only between sites with like neighbours, and to about 0.03 electron. In our tests an imbalance of under 0.2 electron followed the gradient poorly."]}, "run_times": {"this_property": ["r²SCAN single point with electric field gradients, 2 runs (14 atoms): 24 s (7×7×7 k-mesh) and 38 s (9×9×9 k-mesh) on 4 vCPUs (Intel Xeon).", "r²SCAN single point (14 atoms, 7×7×7 k-mesh): 44 s on 4 vCPUs (Intel Xeon).", "Together these used 7.1 vCPU-minutes."]}}